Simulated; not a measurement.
{"formula": "Mg3Te2Se", "space_group": "Cc", "property": "point defect", "of": {"defect": "Eu on Mg's site", "site": ["Mg", "4a", 0, 0.0735, 0]}, "method": {"name": "r²SCAN+rVV10 supercell at one k-point, searched from several starting structures in PBEsol, corrected for its size, and set against HSE06's band edges", "program": "VASP 6.6.1, with our DFT code for the band edges and the permittivity, and pydefect 0.10.1 for the correction", "known_error": "Levels of a 4f shell weren't checked against measurement, but in r²SCAN Eu's lay 1.1 and 2.9 eV nearer the valence band, in two crystals, than an empirical model of spectra puts them; formation energies were 0.5 eV off for Schottky and Frenkel pairs, nearly all in halides, and a like calculation of neutral oxygen vacancies was 0.8 eV off."}, "notes": ["Where Eu has a partly filled d or f shell, its levels are less sure, since r²SCAN misplaces such a shell. Spin–orbit coupling is left out, though it is strong in the f shell of Eu.", "Each charge's spin was set by Hund's rule. Only the nearest neighbours are listed, so longer bonds may be left out. HSE06 often makes so wide a gap too narrow, by a few tenths of an eV or, in the widest, by over 2 eV, so levels may lie further from one edge or both than is given, and one just inside the true gap may be missed. The edges' error also passes into the formation energies of charged states, and of those with a shallow or localised carrier.", "The remaining notes are on the crystal's structure and ground state.", "The gap in r²SCAN+rVV10 is typically 20 to 30% too narrow, by our tests.", "With spin–orbit coupling a gap in r²SCAN+rVV10 is usually too narrow, so it needn't be nearer the real one than the gap without."], "caution": "Some of these results are doubtful; see the notes after them.", "structure": {"cell": {"a": 7.672, "b": 13.301, "c": 7.658, "beta": 109.33}, "sites": [["Mg", "4a", 0, 0.0735, 0], ["Mg", "4a", 0.0055, 0.239, 0.5225], ["Mg", "4a", 0.0302, 0.416, 0.023], ["Te", "4a", 0.3851, 0.0843, 0.1393], ["Te", "4a", 0.3874, 0.254, 0.6392], ["Se", "4a", 0.3868, 0.4202, 0.1406]], "relaxed_in": "r²SCAN+rVV10", "starting_structure": "a calculated one from the Alexandria database"}, "values": {"host_band_gap_eV": 3.2, "stable_charges": [1, 0], "transition_levels": [{"charges": "+1/0", "above_valence_band_eV": 0.63, "below_conduction_band_eV": 2.57}], "formation_energy_with_fermi_level_at_valence_band_top_eV": {"+1": 0.52, "0": 1.15, "-1": 4.76}, "formation_energy_with_fermi_level_in_mid_gap_eV": 1.15, "growth_for_these_energies": {"favours_the_defect": "most", "chemical_potentials_from_elements_at_0_K_eV": {"Eu": -1.89, "Mg": 0.0}, "in_equilibrium_with": ["the phases into which the crystal would decompose, in its place", "solid MgTe from the Materials Project", "solid EuTe from the Materials Project"]}, "unpaired_electrons": {"+1": 6, "0": 7}, "capture_of_a_carrier": {"charge_before": 1, "captures": "electron", "zero_phonon_line_eV": 2.57, "relaxation_energy_eV": 0.13, "mean_phonon_energy_meV": null, "huang_rhys_factor": null, "classical_barrier_to_nonradiative_capture_eV": null, "emission_peak_if_radiative_eV": 2.44, "emission_width_at_300_K_eV": 0.2}}, "ground_state": {"method": "r²SCAN+rVV10", "program": "our DFT code", "energy_above_hull_meV_per_atom": 18, "magnetic_order": "none"}, "notes_on_the_results": {"notes": ["Charges from +1 to −1 were calculated, in a supercell of 48 atoms whose images lie 11.7 Å apart. There, at one mean-value k-point, away from Γ, VASP relaxed twelve defect structures with PBEsol, and then, with r²SCAN+rVV10, the best at each charge that the defect held. A relaxation stops, often at its first step in the second functional, once it is predicted to gain under 4 meV more in the first or 8 meV in the second, and that gain is counted. One that runs out of steps may have up to 50 meV left. The size correction (after Kumagai and Oba) uses a static permittivity of 7.1. Of three sites it is on the one that is lowest at a charge of +1, by 0.10 and 0.12 eV in PBEsol. Its other charges were started only there, and on another site its levels may differ.", "Aligned by the mean electrostatic potential, HSE06's valence-band top lies 0.29 eV below r²SCAN+rVV10's, and its conduction-band bottom 0.01 eV below r²SCAN+rVV10's, whose gap is 2.93 eV with the supercell's settings. These values leave out spin–orbit coupling, which narrows the ground state's gap by 0.19 eV. Unless it is said below, a deep level stays put while those edges move, so its depth changes by that edge's shift.", "No negative state was found to be stable in the gap (though the crossing (0/−1) lies only 0.40 eV inside the conduction band).", "At a charge of +1, with six unpaired electrons and 94% of the atoms' spin on one Eu, it has 2 Se at 2.86 Å and 2 Te at 3.09 Å, where Mg had 2 Se at 2.59 Å and 2 Te at 2.79 Å. At a charge of 0, with seven unpaired electrons and 99% of the atoms' spin on one Eu, it has 2 Se at 2.91 Å and 2 Te at 3.10 to 3.15 Å, where Mg had 2 Se at 2.59 Å and 2 Te at 2.79 Å.", "These energies put the crystal 18 meV per atom above its competing phases of other formulas, which is within the functional's error, so it is taken as level with them, which narrows the chemical potentials' range or fixes them.", "At a charge of +1 the defect can capture an electron from the conduction-band bottom, which frees 2.57 eV. The atoms then move, by 1.2 amu^½ Å in mass-weighted distance, and give 0.13 eV to phonons, so the emission peaks at 2.44 eV. Of that relaxation, 0.10 eV is the correction for the cell's size, mostly for the ions' polarisation beyond it. The motion and its forces are only those within the cell. They relax too little within the cell for the phonons' energy to be told from noise, but by a classical estimate the band is 0.20 eV wide at half its height at 300 K. As it came, that energy is 33 meV, for a Huang–Rhys factor of 4.0, which is only for information. The two states' parabolas cross 11.2 eV up, which is the classical barrier to capture without light. Any error in HSE06's gap passes into these energies. This isn't the light of a transition within Eu's own d or f shells, which wasn't calculated. With so little relaxation the barrier can't be told from noise either. In our tests in GaN, this method's emission peaks were 0.15 to 0.9 eV too low."]}, "run_times": {"this_property": ["Our DFT code, r²SCAN single point, 2 runs (12 atoms): 9 s (3×3×3 k-mesh) and 24 s (5×5×5 k-mesh) on 4 vCPUs (AMD EPYC).", "Our DFT code, r²SCAN single point with band energies (12 atoms, 3×3×3 k-mesh, bands at 72 k-points): 13 s on 16 vCPUs (AMD EPYC).", "Our DFT code, r²SCAN single point with band energies (12 atoms, 3×3×3 k-mesh, bands at 13 k-points): 17 s on 4 vCPUs (AMD EPYC).", "Our DFT code, HSE06 single point with band energies (12 atoms, 20 k-points, bands at 2 k-points): 1.7 min on 16 vCPUs (AMD EPYC).", "Our DFT code, r²SCAN single point with band energies (12 atoms, 4×4×4 k-mesh, bands at 4 k-points): 24 s on 4 vCPUs (AMD EPYC).", "Our DFT code, r²SCAN DFPT Γ-point phonons, permittivity and Born charges with their ground state (12 atoms, 3×3×3 k-mesh, further k-points of its own for the field's response): 80 s on 16 vCPUs (AMD EPYC).", "pydefect, finite-size charge corrections, 13 runs: 2 to 4 s each on 4 vCPUs (AMD EPYC), summing to 36 s.", "Its runs, timed or not, include those on the perfect crystal, and any on an element, but not those behind its hull of competing phases."]}}